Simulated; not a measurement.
{"formula": "Mn2O(PO4)", "space_group": "Pnma", "property": "altermagnetism and spin splitting", "method": {"name": "r²SCAN+U (U = 1.7 eV on Mn)", "program": "dft", "known_error": "Its classing of a given order agreed with a second analysis for all 137 antiferromagnets in our tests, so it is as sure as the calculated order and structure."}, "notes": ["The remaining notes are on the crystal's structure and ground state.", "In our tests on oxides, the gap in r²SCAN with a U missed measured ones by 0.5 eV on average, and was about as often too wide as too narrow.", "r²SCAN+U can choose the wrong magnetic order, or give one to a crystal that really has none."], "caution": "Some of these results are doubtful; see the notes after them.", "structure": {"cell": {"a": 8.109, "b": 6.143, "c": 7.717}, "sites": [["Mn", "4a", 0, 0, 0], ["Mn", "4c", 0.1496, 0.25, 0.3796], ["P", "4c", 0.3184, 0.25, 0.8312], ["O", "4c", 0.048, 0.25, 0.1376], ["O", "4c", 0.3628, 0.25, 0.6358], ["O", "4c", 0.4733, 0.25, 0.9387], ["O", "8d", 0.2145, 0.0428, 0.865]], "relaxed_in": "r²SCAN+U (U = 1.7 eV on Mn)", "starting_structure": "a calculated one from the Materials Project"}, "values": {"is_altermagnet": false, "largest_spin_moment_within_a_sphere_μB": 4.06, "best_other_order_less_best_altermagnet_meV_per_magnetic_atom": -0.2}, "ground_state": {"method": "r²SCAN+U", "program": "dft", "energy_above_hull_meV_per_atom": 4, "magnetic_order": "antiferromagnetic"}, "notes_on_the_results": {"notes": ["In the calculated order, spins are parallel out to 3.07 Å, and opposed in half of the Mn1–Mn2 pairs at 3.36 Å and in none at 3.52 Å. An element's sites are numbered as they come in the structure. The real crystal's pattern can be another.", "It isn't an altermagnet, since a translation takes one spin's atoms to the other's, which makes the two spins' bands the same at every k-point. Of the orders that were searched, the best altermagnet lies within 0.5 meV per Mn of it, which is too close to rank. That compares the best order of each sort on the structure and k-points of the search's rougher runs, and so leaves out what each gains by relaxing."]}}